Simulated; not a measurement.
{"formula": "CoIr6B3", "space_group": "P2_1/m", "property": "Bader charges", "method": {"name": "r²SCAN, with Bader's analysis of the density", "program": "our DFT code", "known_error": "In our tests on over 100 crystals, our DFT code's and VASP's mean charges of an element differed by 0.01 e in the median, and by about 0.3 e at most, in perchlorates, where our DFT code's match a calculation with all the electrons."}, "notes": ["Sites are numbered by element in the order of the structure's list, and are given only where an element's atoms differ by 0.05 e or more.", "A Bader charge is not an oxidation state: in a salt it's usually smaller, and in an alloy it also counts how the atoms share the space.", "Our own script averages the atoms' charges, and gives any maximum of the density on a bond between two like atoms of a non-metal or metalloid to those atoms.", "Electrons between the atoms, as in an electride, count as an atom's unless the density has a maximum there.", "The values leave out spin–orbit coupling.", "The remaining notes are on the crystal's structure and ground state.", "r²SCAN puts the magnetic metals Cr, Fe and Co too low in energy beside many of their compounds, so one that has been made can seem unstable, most of all where that element is among its competing phases.", "r²SCAN can give a metal moments that are too large, or that the real one lacks, and can choose the wrong order."], "caution": "The crystal's structure or ground state is in some doubt; see the notes after the results.", "values": {"mean_charges_e": {"Co": 0.48, "Ir": -0.25, "B": 0.35}, "charges_of_unlike_sites_e": {"Ir1": -0.41, "Ir2": -0.2, "Ir3": -0.1, "Ir4": -0.28, "Ir5": -0.32, "Ir6": -0.21, "B1": 0.39, "B2": 0.31, "B3": 0.35}, "mean_basin_volumes_Å3": {"Co": 10.7, "Ir": 15.4, "B": 5.8}}, "structure": {"cell": {"a": 9.524, "b": 2.775, "c": 9.951, "beta": 113.87}, "sites": [["Co", "2e", 0.0345, 0.25, 0.4016], ["Ir", "2e", 0.2181, 0.25, 0.6911], ["Ir", "2e", 0.3884, 0.25, 0.3069], ["Ir", "2e", 0.5314, 0.25, 0.8951], ["Ir", "2e", 0.7036, 0.25, 0.5131], ["Ir", "2e", 0.8475, 0.25, 0.0821], ["Ir", "2e", 0.8896, 0.25, 0.8019], ["B", "2e", 0.2134, 0.25, 0.0932], ["B", "2e", 0.4233, 0.25, 0.6504], ["B", "2e", 0.6554, 0.25, 0.1369]], "relaxed_in": "r²SCAN", "starting_structure": "a calculated one from the Alexandria database"}, "ground_state": {"method": "r²SCAN", "program": "our DFT code", "energy_above_hull_meV_per_atom": 24, "magnetic_order": "ferromagnetic", "kind_of_order_is_decided_in_this_method": false}, "notes_on_the_results": {"notes": ["The remaining notes are on the crystal's structure and ground state.", "The magnetic order is undecided, since the lowest states are too close to rank with confidence."]}, "run_times": {"this_property": ["Our DFT code, r²SCAN single point with Bader charges (20 atoms, 480 k-points, spin-polarised): 5.3 min on 16 vCPUs (Intel Xeon)."]}}